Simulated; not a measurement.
{"formula": "KMnF3", "space_group": "Pnma", "property": "relaxed structure and formation energy", "method": {"name": "r²SCAN+U (U = 1.7 eV on Mn)", "program": "dft", "known_error": "On oxides and halides with a U in our tests, it missed measured formation enthalpies by 0.03 eV per atom and volumes by 1% on average. Its competing phases and elements may have used any of our builds. Put on one zero, their energies agreed within 0.13 meV per atom in nine of ten, but about one magnetic run in fifty ended in another state."}, "notes": ["The hull is built from a list of measured and predicted phases of these elements, in the same method. Most of those were relaxed by a learned potential and then loosely by DFT, which in a few left the potential's cell as it was.", "The energies of the metals with a U, and of O₂, F₂ and Cl₂, each have a shift that is fitted to measured formation enthalpies.", "In our tests on fluorides of Cr and Co, the method favoured the metal's higher valence by about 0.2 eV per metal atom, which bears on the energy above the hull.", "A label such as F1 counts that element's sites, in the structure's order.", "The formation energy is relative to bcc K, Mn's fitted energy and F₂'s fitted energy.", "In our tests on five chlorides and bromides, the gap in r²SCAN with a U was up to 1.5 eV too narrow. We have tested no fluoride, whose gap may be several eV too narrow.", "r²SCAN+U can choose the wrong magnetic order, or give one to a crystal that really has none."], "structure": {"cell": {"a": 5.898, "b": 8.363, "c": 5.916}, "sites": [["K", "4c", 0.0125, 0.25, 0.4984], ["Mn", "4a", 0, 0, 0], ["F", "4c", 0.4958, 0.25, 0.5393], ["F", "8d", 0.2271, 0.5201, 0.7272]], "relaxed_in": "r²SCAN+U (U = 1.7 eV on Mn)", "before_relaxation": {"source": "a calculated one from the Materials Project", "space_group": "P2_1/m", "cell": {"a": 6.012, "b": 8.54, "c": 6.045, "beta": 90.03}, "sites": [["K", "2e", 0.003, 0.25, 0.5078], ["K", "2e", 0.5043, 0.25, 0.0041], ["Mn", "2a", 0, 0, 0], ["Mn", "2d", 0.5, 0, 0.5], ["F", "2e", 0.0012, 0.25, 0.0027], ["F", "2e", 0.4969, 0.25, 0.4889], ["F", "4f", 0.2357, 0.5065, 0.2638], ["F", "4f", 0.2648, 0.0027, 0.7642]]}}, "values": {"formation_energy_eV_per_atom": -3.037, "energy_above_hull_meV_per_atom": 0, "band_gap_eV": 4.17, "gap_is_direct": false, "least_direct_gap_eV": 4.26, "density_g_per_cm3": 3.44, "volume_Å3_per_atom": 14.59, "magnetic_order": "antiferromagnetic", "kind_of_order_is_decided_in_this_method": true, "net_moment_μB_per_formula_unit": 0.0, "dimensions_of_bonding": 3, "is_polar": false, "nearest_neighbours_Å": {"Mn–F": 2.1, "K–F": 2.73}, "neighbours": {"K": "12 F at 2.73 to 3.25 Å [KF₁₂ cuboctahedron]", "Mn": "6 F at 2.10 Å [MnF₆ octahedron]", "F1": "2 Mn at 2.10 Å (167° apart) and 4 K at 2.74 to 3.18 Å", "F2": "2 Mn at 2.10 Å (166° apart) and 4 K at 2.73 to 3.25 Å"}, "shortest_distances_of_other_pairs_Å": {"K–Mn": 3.55}, "lowest_mixture_of_other_formulas": [{"formula": "K4Mn3F10", "space_group": "I4/mmm", "share_of_atoms": 0.85, "formation_energy_eV_per_atom": -3.025, "structure_is_from": "Alexandria"}, {"formula": "MnF2", "space_group": "P4_2/mnm", "share_of_atoms": 0.15, "formation_energy_eV_per_atom": -2.953, "structure_is_from": "the Materials Project"}], "energy_above_that_mixture_meV_per_atom": -23}, "measured": ["The measured magnetic order is antiferromagnetic, in a G-type pattern (quoted by Bernal et al., arXiv:2006.12891, 2020).", "The measured ordered moment of its Mn atoms is 4.8 ± 0.2 μB, at 10 K, by neutron diffraction, on a powder (Knight et al., Journal of Alloys and Compounds, 2020).", "A real order can be non-collinear, or repeat over a longer distance than any of the few arrangements that are calculated.", "An ordered moment that is measured by neutrons includes the orbital part, and in an antiferromagnet is lowered by zero-point fluctuations of the spins, while a calculated one is the spin within a sphere.", "Measured on KMnF3 (perovskite, Pm-3m): density 3.42 g/cm³.", "Measured on KMnF3 (cubic perovskite, Pm-3m): density 3.409 g/cm³ (298 K, X-ray density).", "Measured on KMnF3 (Pm-3m): volume 14.65 Å³/atom (293 K, diffraction).", "Measured on KMnF3 (Pm-3m): volume 14.66 Å³/atom (190 K, diffraction)."], "notes_on_the_results": {"notes": ["DFT reaches this structure both by itself and after a learned potential has taken the relaxation's first steps. No distortion of lower symmetry was looked for, except any that an order of spins or orbitals brings, so the crystal may be unstable against one.", "The crystal's relaxation began in space group P2_1/m with 20 atoms in the primitive cell, and ended within 0.03 Å of the higher symmetry of space group Pnma.", "Through its 6 F, Mn shares corners with 6 Mn (Mn–F–Mn 166 to 167°). That count leaves out K.", "Another structure of this formula, one from the Materials Project in space group I4/mcm, is level with the crystal, and has nearly the same volume.", "Occupations of the d shells' natural orbitals, out of 1 for each spin, with U = 1.7 eV on Mn: Mn, majority 1.00 × 3, 0.99 × 2 and minority 0.08 × 2, 0.03 × 3.", "The band gap is indirect, from the zone-boundary point k = (0, 0.5, 0.5) to Γ. The least direct gap lies at Γ. Here k is in the reciprocal axes of the conventional cell."]}, "run_times": {"relaxation_and_ground_state": ["The learned potential PET-OMat, first guess at the structure, which DFT may not use (20 atoms): 10 s on 4 vCPUs (Intel Xeon).", "r²SCAN+U single point, 5 runs (20 atoms, spin-polarised): from 12 s (36 k-points, light settings) to 25 s (36 k-points) on 4 vCPUs, summing to 93 s.", "r²SCAN+U single point, 15 runs (spin-polarised, light settings): from 8 s (20 atoms, 36 k-points) to 19 s (40 atoms, 16 k-points) on 16 vCPUs (AMD EPYC), summing to 3.1 min.", "r²SCAN+U relaxation, 6 runs (20 atoms, spin-polarised): from 14 s (24 k-points, 5 steps) to 30 s (150 k-points, 2 steps) on 16 vCPUs, summing to 2.1 min.", "r²SCAN+U single point with band energies, 2 runs (20 atoms, 150 k-points, spin-polarised): 36 s (bands at 51 k-points) and 61 s (bands at 131 k-points) on 16 vCPUs (AMD EPYC).", "Together these used 1.9 vCPU-hours."]}}